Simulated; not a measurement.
{"property": "XPS core-level shifts at a defect", "host": "zinc-blende GaSb", "formula": "GaSb", "space_group": "F-43m", "defect": "Te on a site of Sb next to a vacancy of Ga", "symbol": "Te_Sb–v_Ga(-2)", "charge": -2, "series": ["Core-level shifts of Te in zinc-blende GaSb", "Core-level shifts of the host's atoms around a guest on a site of Sb next to a vacancy of Ga in zinc-blende GaSb"], "method": "Every value is calculated by DFT, and not measured, in the plane-wave PAW program VASP 6.6.1. The cell has 216 sites, on a lattice from r²SCAN in our DFT code, with one mean-value k-point, a cutoff of 410 eV, a finer grid for the density than usual and the PAW files Ga_GW, Sb_d_GW and Te_GW. The Ga that gets a hole has Ga_d_GW instead, whose d shell is in the valence, both with the hole and without, but not in the relaxation or the table of atoms. The start is the lowest state of this charge in an earlier search of many sites, shapes and spins, in r²SCAN and HSE06. Its relaxation is in the meta-GGA r²SCAN, as a closed shell. That state's bonds, charges and core levels are used to choose at most three atoms, within 5.5 Å of the defect. On that structure, r²SCAN, the screened hybrid HSE06 and the GGA PBEsol give each one's binding energy as the difference of two total energies (ΔSCF), without and with a whole core hole. Its electron leaves the cell, the valence electrons relax, and the atoms and the other core electrons are held. The hole has no spin, and there is no spin–orbit coupling. Such an energy holds a constant of the PAW file, so only its shift is given, from a reference in the same supercell. Our own code aligns each cell with the perfect one by its far atoms' core levels, and takes out the potential of a charged defect's images, as Kumagai and Oba's point charges (Phys. Rev. B 89, 195205) in the crystal's calculated static permittivity. Bader charges are from critic2, with the smooth valence density summed in the whole density's basins, so they can differ from all-electron ones. The warm-ups start from neutral atoms' density, which in a charged cell draws a harmless warning from VASP's mixer (BRMIX).", "definitions": "A positive shift is to a higher binding energy. It's that between two peaks of one sample, with one Fermi level, in the limit of few defects. A defect that moves the Fermi level also moves all the peaks together, which isn't counted. A charged defect's own potential is counted, with no screening by free carriers or by a nearby defect of the other sign. The initial-state part is from the Kohn–Sham core level in the ground state, and the screening part is the rest, which is negative where the electrons screen the hole better than at the reference. The final state is the one that an SCF with a closed shell reached, and there are no satellites, widths or intensities. Few atoms lie beside a dilute defect, so a shift doesn't show that its peak could be seen. A small v is a vacancy.", "lab_check": "This method missed its lab check, whose mark was a mean miss of 25%. On 36 shifts of a host's atom with one or two known bonds changed, r²SCAN's mean miss was 0.63 eV, or 56% of the measured shifts' mean size (59% in HSE06 and 52% in PBEsol). Of the 34 that were measured at 0.3 eV or more, it gave 33 the right sign and 1 almost no shift, but it gave the smaller shift of Si–H in silicon the wrong sign. All are lines of O, C, Si, Ge or As, so no metal's line was checked, and none was measured at a lone defect in a bulk crystal. They are of the same bond at a surface, at an interface or in a film, where its strain, screening and charge differ. Our shift was too large in 13 of the 14 where our defect was charged (mostly O–H), and too small in 15 of the 22 where it was neutral. On 6 shifts between two forms of a guest, mostly in heavily doped or implanted samples, r²SCAN's mean miss was 2.55 eV (89%), with every sign right. Most of that miss is from two shifts in SiO₂ between forms of opposite charge, which it made about 2.5 times too large.", "known_error": "In our tests in r²SCAN, a cell about twice as large moved 35 shifts at 16 charged defects by a mean 0.02 eV (1.5% of their mean size) and at most 0.08, and 12 shifts at 6 neutral ones by a mean 0.04 eV (6%) and at most 0.15, at a deep defect in silicon. A cutoff of 600 eV with harder PAW files for the light elements moved 20 shifts by a mean 0.01 eV (0.7%). Like atoms' core levels in the perfect cells differ by up to 0.04 eV, and mostly by under 0.01, so a shift of under 0.1 eV means little. Searching 61 defects again, with three times the random moves, found a lower state at 7 of their 183 stable charges (4%).", "notes": ["With one k-point, atoms that should be alike beside a deep defect in silicon can differ in their places and shifts, and the most shifted of them is the one given. This host's narrow gap probably gives it the same error."], "lines": [{"line": "Te 3d", "atom": "Te1", "which": "the defect's own Te", "neighbours_in_r²SCAN": "3 Ga at 2.69 Å", "Bader_charge_in_r²SCAN_e": -0.44, "against": "the line of Te_Sb(+1) in the same crystal", "shift_eV": {"r²SCAN": -0.99, "HSE06": -1.01, "PBEsol": -0.91}, "agreement_between_methods": "The three methods agree on the sign. They span 0.10 eV, or 10% of their mean size.", "parts_in_r²SCAN_eV": {"initial_state": -1.06, "screening": 0.07}, "alignment_and_images_included_in_r²SCAN_eV": -0.45, "reference_sites_in_r²SCAN": [{"neighbours": "4 Ga at 2.76 Å", "Bader_charge_e": -0.49}]}, {"line": "Ga 2p", "atom": "Ga7", "which": "the Ga whose bonds the defect changes most, or one of several such, which is on or near a site of its own, 2.7 Å from the nearest part of the defect", "neighbours_in_r²SCAN": "3 Sb at 2.65 to 2.66 Å and 1 Te at 2.69 Å", "Bader_charge_in_r²SCAN_e": 0.37, "against": "the line of Ga in the perfect crystal", "shift_eV": {"r²SCAN": -0.15, "HSE06": -0.15, "PBEsol": -0.16}, "agreement_between_methods": "The three methods agree on the sign. They span 0.01 eV, or 7% of their mean size.", "parts_in_r²SCAN_eV": {"initial_state": -0.18, "screening": 0.03}, "alignment_and_images_included_in_r²SCAN_eV": -0.29, "reference_sites_in_r²SCAN": [{"neighbours": "4 Sb at 2.65 Å", "Bader_charge_e": 0.31}]}, {"line": "Sb 3d", "atom": "Sb4", "which": "the Sb whose bonds the defect changes most, or one of several such, which is on or near a site of its own, 2.3 Å from the nearest part of the defect", "neighbours_in_r²SCAN": "3 Ga at 2.63 to 2.64 Å", "Bader_charge_in_r²SCAN_e": -0.2, "against": "the line of Sb in the perfect crystal", "shift_eV": {"r²SCAN": -0.93, "PBEsol": -0.83}, "no_value": {"HSE06": "A run crashed, or passed its limit of time or memory."}, "agreement_between_methods": "The two methods agree on the sign. They span 0.10 eV, or 11% of their mean size.", "parts_in_r²SCAN_eV": {"initial_state": -0.92, "screening": -0.01}, "alignment_and_images_included_in_r²SCAN_eV": -0.29, "reference_sites_in_r²SCAN": [{"neighbours": "4 Ga at 2.65 to 2.66 Å", "Bader_charge_e": -0.31}]}], "structure_in_r²SCAN": {"shape": "One Te lies on a 4-fold site of Sb, with 3 Ga at 2.69 Å. A 4-fold site of Ga is empty, 2.55 Å from the Te.", "largest_force_eV_per_Å": 0.03, "triplet_above_the_closed_shell_at_this_structure_and_k_point_eV": 0.77, "nearest_and_most_shifted_atoms": {"columns": "atom, x, y and z (Å from the defect's middle), Bader charge (e), and initial-state shift (eV; Ga 2p, Sb 3d and Te 3d) from its own site in the perfect crystal, or for one of the defect's own atoms from its reference. The initial-state shifts of Ga are rough here, with the d shell frozen, which has moved them by up to 0.6 eV, or more than their size", "rows": ["Te1 0.735 0.742 0.735 -0.44 -1.06", "Sb2 -2.066 0.574 -2.067 -0.19 -0.87", "Sb3 0.595 -2.076 -2.094 -0.20 -0.91", "Sb4 -2.094 -2.076 0.595 -0.20 -0.92", "Ga5 2.339 2.336 -0.720 +0.37 -0.09", "Ga6 -0.720 2.336 2.339 +0.37 -0.09", "Ga7 2.334 -0.720 2.334 +0.37 -0.09", "Ga8 -3.727 2.216 -0.839 +0.28 -0.48", "Ga9 -0.839 2.216 -3.727 +0.28 -0.48", "Ga10 -0.853 -3.735 2.227 +0.28 -0.48", "Ga11 2.227 -3.735 -0.853 +0.28 -0.48", "Ga12 -3.714 -0.670 -3.714 +0.29 -0.49", "Ga13 -0.652 -3.730 -3.723 +0.28 -0.50", "Ga14 -3.724 -3.730 -0.652 +0.28 -0.50", "Ga15 2.239 -0.852 -3.740 +0.28 -0.49", "Ga16 -3.741 -0.852 2.238 +0.28 -0.49"]}, "references": {"Te_Sb(+1)": "One Te lies on a 4-fold site of Sb, with 4 Ga at 2.76 Å."}, "primitive_cell_Å": ["3.0663 -3.0663 0.0000", "-3.0662 0.0000 -3.0659", "3.0663 3.0663 0.0000"], "supercell_matrix": [[3, 6, 3], [3, 0, 3], [3, 0, -3]], "nearest_image_Å": 18.4}, "run_times": ["r²SCAN relaxation in VASP, with core levels and a triplet's single point, 2 runs (215 to 216 atoms): 4,675 to 4,816 s each on 16 vCPUs (AMD EPYC, Intel Xeon).", "r²SCAN relaxation of the perfect cell in VASP, with core levels (216 atoms): 5,455 s on 16 vCPUs (Intel Xeon).", "r²SCAN single point in VASP, and its Bader charges in critic2, 3 runs (215 to 216 atoms): 2,360 to 4,642 s each on 16 vCPUs (AMD EPYC, Intel Xeon).", "r²SCAN single points without a core hole and with each, in VASP, from a semilocal warm-up, 5 runs (215 to 216 atoms): 3,869 to 11,146 s each on 16 vCPUs (AMD EPYC, Intel Xeon).", "HSE06 single point without a core hole, in VASP, from a semilocal warm-up, 5 runs (215 to 216 atoms): 12,891 to 23,189 s each on 16 vCPUs (AMD EPYC, Intel Xeon).", "HSE06 single point with a core hole, in VASP, from a semilocal warm-up, 5 runs (215 to 216 atoms): 13,760 to 19,507 s each on 16 vCPUs (AMD EPYC, Intel Xeon).", "PBEsol single points without a core hole and with each, in VASP, from a semilocal warm-up, 5 runs (215 to 216 atoms): 2,411 to 5,151 s each on 16 vCPUs (AMD EPYC).", "PBEsol single point without a core hole, in VASP, from a semilocal warm-up (216 atoms): 2,911 s on 16 vCPUs (AMD EPYC).", "HSE06 single point in VASP, with no result as it passed its time limit: 25,204 s on 16 vCPUs (AMD EPYC)."]}